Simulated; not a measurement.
{"formula": "Y2NiN2", "space_group": "I4/mmm", "property": "plasma frequency and Fermi velocity", "method": {"name": "r²SCAN", "program": "The DFT code and BoltzTraP2 26.3.1", "known_error": "In our tests on 28 metals, its plasma frequencies missed the measured ones by 13% in the median and were mostly too high, most of all in the magnets Fe and FeSn, at 1.7 and 2.6 times the measured."}, "notes": ["BoltzTraP2 interpolated the bands from 1826 irreducible k-points. The sums over the Fermi surface are at 300 K, without spin–orbit coupling. The plasma frequency is Drude's, unscreened. All electrons are taken to have one mean free path λ, which isn't calculated. Correlations that make electrons heavier are left out."], "caution": "The crystal's structure or ground state is in some doubt; see the notes after the results.", "structure": {"cell": {"a": 3.448, "c": 12.002}, "sites": [["Y", "4e", 0, 0, 0.3491], ["Ni", "2a", 0, 0, 0], ["N", "4e", 0, 0, 0.1569]], "relaxed_in": "r²SCAN", "starting_structure": "a calculated one from the Alexandria database"}, "values": {"plasma_frequency_eV": 1.61, "rms_fermi_velocity_1e5_m_per_s": 3.49, "resistivity_times_mean_free_path_1e-16_ohm_m2": 72.4, "lowest_plasma_frequency_eV": 1.2, "highest_plasma_frequency_eV": 2.21, "resistivity_times_mean_free_path_along_best_axis_1e-16_ohm_m2": 40.5, "resistivity_times_mean_free_path_along_worst_axis_1e-16_ohm_m2": 119}, "ground_state": {"method": "r²SCAN", "program": "dft", "energy_above_hull_meV_per_atom": 92, "magnetic_order": "none"}, "notes_on_the_results": {"notes": ["The plasma frequency is 1.20 eV in the ab plane and 2.21 along c, with a root mean square of 1.61. On their own k-mesh, these sums have 0.12 states per eV and atom at the Fermi level.", "The resistivity times λ is 119 × 10⁻¹⁶ Ω m² in the ab plane and 40.5 along c, with a harmonic mean of 72.4.", "The remaining notes are on the crystal's structure and ground state.", "The ground state's bands, in r²SCAN, touch or overlap only slightly, and that functional can close a real gap."]}, "run_times": {"this_property": ["r²SCAN single point with band energies, 5 runs (5 atoms, 800 k-points): from 8 s (bands at 108 k-points) to 20 s (bands at 320 k-points) on 4 vCPUs (Intel Xeon), summing to 71 s.", "r²SCAN single point with band energies, 2 runs (5 atoms, 800 k-points): 5 s (bands at 638 k-points) and 13 s (bands at 1,826 k-points) on 16 vCPUs.", "BoltzTraP2, band interpolation and Boltzmann transport, 4 runs (5 atoms, 3 bands): from 3 s (108 irreducible k-points) to 25 s (1,826 irreducible k-points) on 4 vCPUs, summing to 39 s.", "Together these used 12 vCPU-minutes."]}}